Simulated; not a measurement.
{"formula": "TbNi12B6", "space_group": "R-3m", "property": "plasma frequency and Fermi velocity", "method": {"name": "r²SCAN", "program": "Our DFT code and BoltzTraP2 26.3.1", "known_error": "In our tests on 28 metals, its plasma frequencies missed the measured ones by 13% in the median and were mostly too high, most of all in the magnets Fe and FeSn, at 1.7 and 2.6 times the measured."}, "notes": ["BoltzTraP2 interpolated the bands from 1024 irreducible k-points. The sums over the Fermi surface are at 300 K, without spin–orbit coupling. The plasma frequency is Drude's, unscreened. All electrons are taken to have one mean free path λ, which isn't calculated. Correlations that make electrons heavier are left out.", "The remaining notes are on the crystal's structure and ground state.", "Tb is calculated as trivalent, with its 4f electrons held in the core, so their moment and levels are left out. Its PAW file is pslibrary's, regenerated with an added f projector that was set by agreement with VASP."], "values": {"plasma_frequency_eV": 3.34, "rms_fermi_velocity_1e5_m_per_s": 3.02, "resistivity_times_mean_free_path_1e-16_ohm_m2": 13.8, "lowest_plasma_frequency_eV": 3.21, "highest_plasma_frequency_eV": 3.58, "resistivity_times_mean_free_path_along_best_axis_1e-16_ohm_m2": 12.3, "resistivity_times_mean_free_path_along_worst_axis_1e-16_ohm_m2": 14.7}, "structure": {"cell": {"a": 9.418, "c": 7.313}, "sites": [["Tb", "3a", 0, 0, 0], ["Ni", "18g", 0.3694, 0, 0.5], ["Ni", "18h", 0.0889, 0.9111, 0.365], ["B", "18h", 0.1451, 0.8549, 0.6201]], "relaxed_in": "r²SCAN", "starting_structure": "a calculated one from the Materials Project"}, "ground_state": {"method": "r²SCAN", "program": "our DFT code", "energy_above_hull_meV_per_atom": 0, "magnetic_order_without_4f_moments": "none"}, "notes_on_the_results": {"notes": ["The plasma frequency is 3.21 eV in the ab plane and 3.58 along c, with a root mean square of 3.34. On their own k-mesh, these sums have 0.46 states per eV and atom at the Fermi level.", "The resistivity times λ is 14.7 × 10⁻¹⁶ Ω m² in the ab plane and 12.3 along c, with a harmonic mean of 13.8."]}, "run_times": {"this_property": ["Our DFT code, r²SCAN single point with band energies, 8 runs (19 atoms, 275 k-points): from 15 s (bands at 55 k-points) to 46 s (bands at 512 k-points) on 16 vCPUs (AMD EPYC), summing to 4.7 min.", "BoltzTraP2, band interpolation and Boltzmann transport, 4 runs (19 atoms, 9 bands): from 3 s (55 irreducible k-points) to 8 s (1,024 irreducible k-points) on 4 vCPUs (Intel Xeon), summing to 18 s.", "Together these used 77 vCPU-minutes."]}}